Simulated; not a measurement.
{"formula": "CuScHfS4", "space_group": "Imma", "property": "point defect", "of": {"defect": "Al on Hf's site"}, "method": {"name": "HSE06 supercell at one k-point, with the atoms held where r²SCAN left them after a search in PBEsol, and corrected for its size", "program": "VASP 6.6.1, with our DFT code for the band gap and the permittivities, and pydefect 0.10.1 for the correction"}, "notes": ["Charges from +1 to −1 were calculated, in a supercell of 56 atoms whose images lie 10.4 Å apart. There, at one mean-value k-point, away from Γ, VASP relaxed nine defect structures with PBEsol, and then, with r²SCAN, the best at each charge that the defect held. A relaxation stops, often at its first step in the second functional, once it is predicted to gain under 4 meV more in the first or 8 meV in the second, and that gain is counted. One that runs out of steps may have up to 50 meV left. The size correction (after Kumagai and Oba) uses a static permittivity of 18 to 27 by axis, from our DFT code's perturbation theory with r²SCAN. That functional gives this crystal a direct gap of only 0.18 eV, so the permittivity is a rough one, from a coarse k-mesh that avoids the points of high symmetry.", "Only the nearest neighbours are listed, so longer bonds may be left out.", "A shallow level's depth isn't the hybrid's own, since the model takes its mass and permittivity from the study in r²SCAN.", "The remaining notes are on the crystal's structure and ground state.", "r²SCAN puts Cu's and Ag's filled d levels too high, so such a compound's gap is typically 0.6 to 1.1 eV too narrow, and can close."], "caution": "Some of these results are doubtful; see the notes after them.", "structure": {"cell": {"a": 7.343, "b": 7.343, "c": 10.401}, "sites": [["Cu", "4e", 0, 0.25, 0.6202], ["Sc", "4a", 0, 0, 0], ["Hf", "4c", 0.25, 0.25, 0.25], ["S", "8h", 0, 0.0076, 0.2493], ["S", "8i", 0.2442, 0.25, 0.0066]], "relaxed_in": "r²SCAN", "starting_structure": "a calculated one from the Alexandria database"}, "values": {"host_band_gap_eV": 0.9, "stable_charges": [0, -1], "transition_levels": [{"charges": "0/-1", "above_valence_band_eV": 0.01, "below_conduction_band_eV": 0.89, "kind": "shallow acceptor"}]}, "ground_state": {"method": "r²SCAN", "program": "our DFT code", "energy_above_hull_meV_per_atom": 0, "magnetic_order": "none"}, "notes_on_the_results": {"notes": ["VASP then ran HSE06 on two of the defect's structures and on the perfect cell, with the atoms held. Those are the states that were stable in r²SCAN or might become so, and the hybrid hasn't tested any other charge. The valence-band top is the perfect cell's highest level, moved by r²SCAN's step from its k-point to the true top, and the gap of 0.9 eV is HSE06's by our DFT code. These values leave out spin–orbit coupling, which hardly changes the ground state's gap.", "As the Fermi level rises through the gap, the defect's charge goes from 0 to −1. (0/−1) is shallow: no deeper state of its hole was found, and a hydrogen-like model with a calculated band mass of 0.47 free-electron masses binds it by roughly 0.014 eV. No positive state was found to be stable in the gap.", "Counting from the valence-band top, the study from r²SCAN's energies, in the same gap, has (0/−1) shallow, about 0.014 eV from the valence-band top by a hydrogen-like model.", "At a charge of −1, it has 6 S at 2.43 to 2.49 Å, where Hf had 6 S at 2.53 to 2.56 Å.", "In HSE06 some of the charge is in a band at a charge of 0, so that state is left out.", "These further numbers aren't settled. A state at a charge of 0 isn't counted, since some of the charge is in a band. If it is counted, then by HSE06's own states, at 0 and −1, (0/−1) lies 0.04 eV above the valence-band top. The energy of so spread a hole depends on the cell. At its one k-point, the perfect crystal's highest filled level lies 0.20 eV below the valence-band top, and the hole gains up to 0.12 eV by exchange with itself."], "on_the_method": {"known_error": "Only two deep acceptors' levels were checked, which were 0.06 and 0.13 eV deeper than measured."}}, "run_times": {"this_property": ["Our DFT code, r²SCAN single point (14 atoms, 3×3×3 k-mesh): 8 s on 4 vCPUs (Intel Xeon).", "Our DFT code, HSE06 single point, 2 runs (14 atoms, 4×4×4 k-mesh): 56 to 70 s each on 16 vCPUs (Intel Xeon).", "Our DFT code, HSE06 single point with band energies (14 atoms, 4×4×4 k-mesh, bands at 4 k-points): 2.4 min on 16 vCPUs (Intel Xeon).", "Our DFT code, r²SCAN single point with band energies (14 atoms, 4×4×4 k-mesh, bands at 4 k-points): 14 s on 4 vCPUs (Intel Xeon).", "Our DFT code, r²SCAN DFPT permittivity and Born charges with their ground state (14 atoms, 3×3×3 k-mesh): 2.5 min on 16 vCPUs (Intel Xeon).", "Our DFT code, r²SCAN DFPT Γ-point phonons with their ground state (14 atoms, 3×3×3 k-mesh): 11 min on 16 vCPUs (Intel Xeon).", "pydefect, finite-size charge corrections, 9 runs: 1 to 2 s each on 4 vCPUs (AMD EPYC), summing to 15 s.", "Its runs, timed or not, include those on the perfect crystal, and the semilocal search for the defect's structures."]}}